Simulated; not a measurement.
{"formula": "RbYHg2F8", "space_group": "C2/m", "property": "effective masses", "method": {"name": "r²SCAN without spin–orbit coupling or phonons, as the bare bands' conductivity masses, averaged over each edge's carriers at 300 K", "program": "The DFT code and BoltzTraP2 26.3.1", "known_error": "We have no test on bands as narrow as its holes', whose masses depend strongly on the functional, and whose real carriers often hop as small polarons, while in our tests the electrons' masses of 12 semiconductors were 8% off HSE06's."}, "notes": ["A carrier's mass is the harmonic mean over directions.", "The distance to the next band is the least at one k-point, among the states within 0.1 eV of the edge.", "Spin–orbit coupling on its heavy atoms can change the masses markedly.", "Coordinates of k are in the reciprocal axes of the conventional cell.", "The remaining notes are on the crystal's structure and ground state.", "The gap of a halide in r²SCAN is typically 25 to 35% too narrow, by our tests.", "With spin–orbit coupling a gap in r²SCAN is usually too narrow, so it needn't be nearer the real one than the gap without."], "structure": {"cell": {"a": 12.107, "b": 3.855, "c": 8.349, "beta": 98.45}, "sites": [["Rb", "2a", 0, 0, 0], ["Y", "2c", 0, 0, 0.5], ["Hg", "4i", 0.2693, 0, 0.2034], ["F", "4i", 0.1133, 0, 0.3122], ["F", "4i", 0.1176, 0, 0.7472], ["F", "4i", 0.3279, 0, 0.9533], ["F", "4i", 0.3972, 0, 0.4538]], "relaxed_in": "r²SCAN", "starting_structure": "a calculated one from the Alexandria database"}, "values": {"electron_mass_mₑ": 0.64, "electron_masses_by_direction_mₑ": {"at 25° from [101]": 0.7, "across that direction": 0.62}, "electron_density_of_states_mass_mₑ": 0.63, "effective_density_of_conduction_states_at_300_K_per_cm3": 1.2e+19, "conduction_bottom_at": "Γ", "distance_to_the_next_conduction_band_eV": 1.59, "hole_mass_mₑ": 6.2, "hole_masses_by_direction_mₑ": {"along [10−1]": 2.7, "along b": 17, "at 21° from [101]": 18}, "hole_density_of_states_mass_mₑ": 8.3, "effective_density_of_valence_states_at_300_K_per_cm3": 6e+20, "valence_top_at": "zone-boundary point k = (0, 0, 0.5)", "distance_to_the_next_valence_band_eV": 0.12}, "ground_state": {"method": "r²SCAN", "program": "dft", "energy_above_hull_meV_per_atom": 64, "magnetic_order": "none"}, "notes_on_the_results": {"notes": ["The remaining notes are on the crystal's structure and ground state.", "The crystal's relaxation began in space group P-1 with 12 atoms in the primitive cell, and ended within 0.03 Å of the higher symmetry of space group C2/m."]}, "run_times": {"this_property": ["r²SCAN single point with band energies, 5 runs (12 atoms, 48 k-points): from 8 s (bands at 163 k-points) to 22 s (bands at 320 k-points) on 16 vCPUs (Intel Xeon), summing to 82 s.", "BoltzTraP2, band interpolation and Boltzmann transport (12 atoms, 5 bands, 622 irreducible k-points): 11 s on 4 vCPUs (AMD EPYC).", "Together these used 23 vCPU-minutes."]}}